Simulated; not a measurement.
{"series": "SiH(CH3)3*, on the clean faces of conductors", "what_changes": "the face", "about": "These values are gathered from the members' own records, and the series may have further members that aren't given here. A pair of members is compared in the methods that have both. The methods disagree on it if two put it in opposite orders, each by more than any stated margin, and it's otherwise too close to tell if one is within that margin. Signs are counted likewise. A percentage is null where the mean size is within the margin. Agreement between methods doesn't show that they're right.", "quantities": [{"quantity": "the energy of SiH(CH3)3(g) → SiH(CH3)3*, in eV", "methods_and_checks": ["Plane-wave PAW DFT. rev-vdW-DF2 made the structures and vibrations, from starts that learned potentials proposed, and r²SCAN+rVV10, optB88-vdW and RPBE are single points on those structures. optB88-vdW is close kin to rev-vdW-DF2, so their agreement shows little, and RPBE has no dispersion, so it binds large fragments too weakly. A star marks what is adsorbed. Each fragment is alone in its cell on a clean face, where a film that grows is crowded and rough. Energies are electronic, with no zero-point energy unless they say so. Against 9 binding energies of H, O and small molecules on Ru, Rh and Ir, derived from measurements, the mean absolute error was 0.33 eV (29% of the mean size) in rev-vdW-DF2, 0.49 (43%) in r²SCAN+rVV10, 0.33 (29%) in optB88-vdW and 0.29 (25%) in RPBE. In rev-vdW-DF2, all of them were too strong. RPBE's error is mostly that of NH₃ and two alkanes, which it binds too weakly or not at all. In rev-vdW-DF2, 7 differences between them of over 0.2 eV (0.61 on average) were 25% off, and 100% had the right sign. So rev-vdW-DF2 missed our pass mark (0.2 eV and 25%, with differences under 50% off and 85% right in sign). Trends between faces are barely tested. No measured case had a halogen, a precursor or a large ligand, or was on Mo or a compound."], "members": [{"member": "Co(0001)", "note": "In DFT 2 of its 5 starts didn't stay whole, and the lowest of those became Si(CH3)3* + H*, so this minimum may be a high and short-lived one, whose energy is no guide to how strongly the face binds it.", "rev-vdW-DF2": -0.39, "r²SCAN+rVV10": -0.45, "optB88-vdW": -0.5, "RPBE": 0.25}, {"member": "Cu(111)", "rev-vdW-DF2": -0.54, "r²SCAN+rVV10": -0.7, "optB88-vdW": -0.63, "RPBE": 0.19}, {"member": "Ir(111)", "rev-vdW-DF2": -0.43, "r²SCAN+rVV10": -0.56, "optB88-vdW": -0.55, "RPBE": 0.34}, {"member": "Mo(110)", "note": "In DFT 2 of its 5 starts didn't stay whole, and the lowest of those became Si(CH3)3* + H*, so this minimum may be a high and short-lived one, whose energy is no guide to how strongly the face binds it.", "rev-vdW-DF2": -0.42, "r²SCAN+rVV10": -0.55, "optB88-vdW": -0.48, "RPBE": 0.44}, {"member": "Ni(111)", "rev-vdW-DF2": -0.41, "r²SCAN+rVV10": -0.48, "optB88-vdW": -0.53, "RPBE": 0.27}, {"member": "Pt(111)", "rev-vdW-DF2": -0.52, "r²SCAN+rVV10": -0.66, "optB88-vdW": -0.63, "RPBE": 0.32}, {"member": "Ru(0001)", "rev-vdW-DF2": -0.42, "r²SCAN+rVV10": -0.57, "optB88-vdW": -0.51, "RPBE": 0.35}], "agreement": {"margin": 0.05, "all methods but RPBE": {"on_each_member's_sign": {"agree": 7, "disagree": 0}, "on_each_pair's_order": {"agree": 10, "disagree": 0, "too_close_to_tell": 11}}, "all methods": {"on_each_member's_sign": {"agree": 0, "disagree": 7}, "on_each_pair's_order": {"agree": 6, "disagree": 7, "too_close_to_tell": 8}}, "r²SCAN+rVV10 against rev-vdW-DF2": {"on_each_member's_sign": {"agree": 7, "disagree": 0}, "on_each_pair's_order": {"agree": 10, "disagree": 0, "too_close_to_tell": 11}, "mean_difference": -0.12, "mean_absolute_difference_as_percent_of_the_mean_size": 26.8, "mean_absolute_difference_in_changes_between_members_as_percent_of_their_mean_size": 69.1}, "optB88-vdW against rev-vdW-DF2": {"on_each_member's_sign": {"agree": 7, "disagree": 0}, "on_each_pair's_order": {"agree": 10, "disagree": 0, "too_close_to_tell": 11}, "mean_difference": -0.1, "mean_absolute_difference_as_percent_of_the_mean_size": 22.4, "mean_absolute_difference_in_changes_between_members_as_percent_of_their_mean_size": 38.2}, "RPBE against rev-vdW-DF2": {"on_each_member's_sign": {"agree": 0, "disagree": 7}, "on_each_pair's_order": {"agree": 6, "disagree": 1, "too_close_to_tell": 14}, "mean_difference": 0.756, "mean_absolute_difference_as_percent_of_the_mean_size": 169.0, "mean_absolute_difference_in_changes_between_members_as_percent_of_their_mean_size": 150.0}}}]}